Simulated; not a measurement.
{"formula": "TlMgPuCl6", "space_group": "P-31c", "property": "effective masses", "method": {"name": "r²SCAN+rVV10 without spin–orbit coupling or phonons, as the bare bands' conductivity masses, averaged over each edge's carriers at 300 K", "program": "The DFT code and BoltzTraP2 26.3.1"}, "notes": ["A carrier's mass is the harmonic mean over directions.", "The distance to the next band is the least at one k-point, among the states within 0.1 eV of the edge.", "The masses are averaged over magnetic domains.", "A density-of-states mass is that of one band with both spins which would hold as many carriers.", "The moments are held in their order, which a real crystal may have lost at 300 K. Another order, even of nearly the same energy, can halve or double a heavy mass.", "Values are capped at 50 mₑ. A heavier mass is only rough, and the interpolation's noise can make it far too light.", "In reality an actinide's 5f bands are much changed by spin–orbit coupling and by correlation, which are left out, so the figures for any edge that is made of them are only a rough guide.", "The remaining notes are on the crystal's structure and ground state.", "A partly filled 5f shell has several states in r²SCAN, and a calculation can end in one that is up to 0.1 eV per atom above the lowest, with another gap and another ranking of the magnetic orders.", "r²SCAN puts the filled 5f levels of plutonium too high and the empty ones too low, so the real gap may be much wider than r²SCAN's, as it was by 1.5 to 2 eV in our tests of three dioxides.", "With spin–orbit coupling a gap in r²SCAN+rVV10 is usually too narrow, so it needn't be nearer the real one than the gap without.", "r²SCAN+rVV10 can choose the wrong magnetic order, or give one to a crystal that really has none."], "caution": "Some of these results are doubtful; see the notes after them.", "values": {"electron_mass_mₑ": "over 50", "electron_masses_by_direction_mₑ": {"in the ab plane": 48, "along c": "over 50"}, "electron_density_of_states_mass_mₑ": 13, "effective_density_of_conduction_states_at_300_K_per_cm3": 1.2e+21, "conduction_bottom_at": "M", "distance_to_the_next_conduction_band_of_its_spin_eV": 0.0, "distance_to_the_conduction_bottom_of_the_other_spin_eV": 1.66, "hole_mass_mₑ": "over 50", "hole_masses_by_direction_mₑ": {"in the ab plane": "over 50", "along c": "over 50"}, "hole_density_of_states_mass_mₑ": 24, "effective_density_of_valence_states_at_300_K_per_cm3": 2.9e+21, "valence_top_at": "L", "distance_to_the_next_valence_band_of_its_spin_eV": 0.0, "distance_to_the_valence_top_of_the_other_spin_eV": 1.5}, "structure": {"cell": {"a": 6.877, "c": 13.159}, "sites": [["Tl", "2b", 0, 0, 0], ["Mg", "2c", "1/3", "2/3", 0.25], ["Pu", "2d", "2/3", "1/3", 0.25], ["Cl", "12i", 0.0238, 0.3852, 0.1387]], "relaxed_in": "r²SCAN+rVV10", "starting_structure": "a calculated one from the Alexandria database"}, "ground_state": {"method": "r²SCAN+rVV10", "program": "dft", "energy_above_hull_meV_per_atom": 63, "magnetic_order": "ferromagnetic", "kind_of_order_is_decided_in_this_method": false}, "notes_on_the_results": {"notes": ["Electrons, whose edge lies at M: 48.4 mₑ in the ab plane and 320 along c, with a harmonic mean of 68. Their density-of-states mass, that of one band with both spins which would hold as many carriers as all their valleys do, is 12.9 mₑ. At the edge's own wavevector, the next band of its spin lies 0.02 eV higher. Among the states within 0.1 eV of the edge, that vertical distance falls to zero. The other spin's edge lies about 1.66 eV higher.", "The valence band comes within 0.02 eV of its top at M too.", "Holes, whose edge lies at L: 1100 mₑ in the ab plane and 1700 along c, with a harmonic mean of 1300. Their band comes within 0.02 eV of that edge at M, where the gap counts as direct. Their density-of-states mass, that of one band with both spins which would hold as many carriers as all their valleys do, is 23.8 mₑ. At the edge's own wavevector, the next band of its spin lies 0.01 eV lower. Among the states within 0.1 eV of the edge, that vertical distance falls to zero. The other spin's edge lies about 1.50 eV lower.", "The gap of these bands, 1.09 eV, is well under HSE06's, 3.60, so their edges may be other states than the real ones, or have other shapes.", "The interpolation failed our checks on a uniform k-mesh of 108 points, so these masses are from one of 288, with any finer points near the band edges.", "The remaining notes are on the crystal's structure and ground state.", "The ground state's moments on plutonium are the spins alone, without the orbital moments that spin–orbit coupling brings. The real moments on plutonium, and their order, may be quite different, or they may vanish.", "The magnetic order is undecided, since the lowest states are too close to rank with confidence.", "A distortion to a lower symmetry strains the crystal by up to 0.2% and shifts atoms by up to 0.02 Å, which is averaged out in the structure that is given."], "on_the_method": {"known_error": "We have no test on magnets or on bands as narrow as its electrons' and holes', whose masses depend strongly on the functional, and whose real carriers often hop as small polarons."}}, "run_times": {"this_property": ["r²SCAN+rVV10 single point with band energies, 10 runs (18 atoms, 75 k-points, spin-polarised): from 83 s (bands at 1 k-point) to 5.7 min (bands at 320 k-points) on 16 vCPUs (Intel Xeon), summing to 30 min.", "BoltzTraP2, band interpolation and Boltzmann transport, 2 runs (18 atoms, 10 bands): 3 s (34 irreducible k-points) and 3 s (89 irreducible k-points) on 4 vCPUs (AMD EPYC).", "Together these used 8.1 vCPU-hours."]}}